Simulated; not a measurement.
{"material": "amorphous Ge₂₅In₁₃Se₆₂", "nominal_atomic_percent": {"Ge": 25.0, "In": 13.0, "Se": 62.0}, "how_its_cells_were_made": "A learned potential (a NEP) cooled 6 melts of about 100 atoms (starting temperature 1200 K) at 0.7 K/ps, under 0.3 GPa, and another, PET-MAD, annealed them. VASP, in r²SCAN+rVV10 without spin, then relaxed each glass's atoms and volume at 0 K. The melts were cooled under a load, which was chosen to bring six trial glasses near their measured densities. So fast a quench leaves more disorder than a real glass has, and the composition may really crystallise or unmix.", "cell": "Number 2 of 6. One cell's values scatter about the glass's.", "atoms_in_the_cell": {"Ge": 25, "In": 14, "Se": 62}, "structure": {"method": "A learned potential's quench, last relaxed in r²SCAN+rVV10 by our DFT code.", "cubic_cell_side_angstrom": 14.268, "positions_angstrom": {"Ge": [[7.42, 0.13, 8.27], [5.39, 5.3, 2.09], [14.09, 2.52, 9.15], [8.79, 13.5, 11.24], [3.89, 13.39, 1.55], [2.2, 10.64, 9.39], [7.62, 5.62, 6.06], [11.62, 11.32, 5.25], [7.05, 2.94, 3.34], [13.14, 3.83, 2.88], [8.55, 5.62, 13.58], [8.1, 7.4, 10.18], [14.24, 5.06, 6.9], [1.02, 1.29, 1.75], [7.59, 0.55, 5.68], [2.05, 5.75, 1.52], [6.14, 2.94, 10.35], [5.36, 11.33, 4.09], [3.23, 3.55, 9.55], [10.97, 10.44, 1.56], [2.75, 9.5, 5.86], [10.58, 2.06, 4.38], [0.37, 13.37, 10.92], [12.15, 14.24, 4.05], [11.7, 4.6, 13.98]], "In": [[6.09, 10.42, 10.37], [1.18, 12.23, 3.62], [10.83, 7.76, 7.42], [8.38, 11.41, 13.91], [2.93, 9.23, 2.23], [5.53, 13.24, 12.5], [11.33, 5.94, 10.79], [11.46, 14.18, 9.26], [11.82, 12.58, 12.8], [4.28, 6.91, 8.75], [4.27, 5.09, 12.92], [13.11, 7.41, 0.48], [0.11, 8.2, 8.51], [7.28, 9.1, 6.58]], "Se": [[10.91, 0.57, 11.74], [9.87, 11.15, 11.74], [3.4, 11.96, 5.32], [11.21, 10.43, 7.32], [7.1, 11.49, 5.69], [13.48, 12.95, 5.66], [13.55, 13.6, 2.16], [0.92, 10.53, 7.35], [9.26, 7.63, 12.23], [12.75, 9.87, 0.07], [8.15, 1.91, 9.79], [5.85, 13.07, 9.81], [0.49, 2.52, 3.88], [11.41, 4.3, 4.39], [5.26, 4.14, 8.42], [4.12, 1.76, 10.81], [13.44, 5.69, 12.79], [2.56, 12.88, 10.09], [2.38, 11.58, 1.17], [13.06, 12.2, 9.65], [1.01, 9.48, 4.01], [13.08, 7.18, 6.26], [1.96, 7.76, 0.27], [5.3, 9.16, 3.18], [3.77, 0.33, 13.82], [14.15, 6.03, 2.62], [12.0, 8.27, 9.81], [7.45, 5.37, 3.37], [9.2, 5.76, 8.87], [5.48, 2.99, 1.56], [8.81, 9.53, 1.39], [9.34, 13.0, 8.31], [8.96, 1.71, 2.6], [1.26, 9.09, 10.81], [5.92, 2.35, 5.28], [9.41, 2.14, 6.38], [3.47, 5.86, 3.42], [10.19, 3.98, 12.26], [10.67, 6.25, 1.04], [12.43, 1.74, 7.72], [7.74, 13.98, 13.63], [4.29, 9.78, 8.55], [2.83, 0.39, 3.24], [13.54, 4.85, 9.4], [8.26, 9.55, 9.08], [0.28, 1.51, 11.23], [12.45, 2.7, 0.9], [10.15, 12.91, 4.33], [2.4, 3.9, 0.16], [10.62, 12.69, 0.93], [1.84, 2.7, 7.86], [9.11, 7.62, 5.42], [5.56, 6.77, 0.26], [5.85, 7.3, 10.84], [6.05, 12.87, 2.38], [2.0, 6.66, 7.36], [2.66, 5.49, 10.83], [6.58, 3.93, 12.41], [0.1, 12.78, 13.15], [5.79, 10.63, 12.93], [5.59, 7.14, 6.36], [11.93, 9.65, 3.6]]}}, "density": {"method": "The volume that VASP's r²SCAN+rVV10 gave after the learned potential's quench.", "known_error": "It was about 4% under the measured density in 32 chalcogenide glasses and films.", "g_per_cm3": 4.76}, "thermal_conductivity": {"method": "Calculated by the harmonic theory of Allen and Feldman, in r²SCAN+rVV10 without spin, by our plane-wave PAW DFT code. That relaxed the cell's atoms again at its volume, to 0.003 eV/Å, and found its force constants by perturbation theory, at 300 eV and Γ. They were interpolated to 4×4×4 wavevectors, with the long-ranged forces of the Born charges. A mode's diffusivity sums its couplings to the others by the heat flux, and we gave that sum's delta function a Gaussian's standard deviation of 0.41 meV, which is four spacings of the lower half of the modes. The modes have Bose–Einstein statistics, and the structure is frozen at every temperature. Anharmonicity, the long free paths of sound waves, any electrons' heat and a film's interfaces are left out.", "known_error": "It usually reads low, and it failed its check on changes. For about 35 chalcogenide glasses and films at room temperature, it gave a median of about 0.75 of the measured value, and 0.6 to 1.15 for eight in ten. Most bulk selenides read about 0.7, as did Ge₂Sb₂Te₅, the best-measured film, while one laboratory's films and two Te-rich glasses mostly read high. It followed the changes among bulk Ge–Ga–Se glasses, but among like tellurides it did worse than assuming none. Other temperatures are unchecked, and many such glasses soften or crystallise below 600 K.", "at_300_k_w_per_m_k": 0.176, "along_x_y_and_z_at_300_k_w_per_m_k": [0.217, 0.162, 0.149], "by_temperature_w_per_m_k": {"100 K": 0.155, "150 K": 0.167, "200 K": 0.172, "250 K": 0.174, "300 K": 0.176, "400 K": 0.177, "500 K": 0.178, "600 K": 0.179}}, "dielectric_response": {"method": "Perturbation theory in r²SCAN+rVV10 by our DFT code, on one shifted k-point, with the ions' part from the harmonic modes at Γ. One soft mode can dominate that part in a cell.", "known_error": "These weren't checked against measurements, and defect levels in a quenched cell's gap can inflate them. In 99 chalcogenide cells the electronic constant was a median 6% above that of a method in VASP, and the static one 9%.", "electronic_dielectric_constant": 7.55, "static_dielectric_constant": 17.2, "mean_born_charges_e": {"Ge": 2.41, "In": 3.01, "Se": -1.65}}, "run_times": ["r²SCAN+rVV10 relaxation, perturbation theory with a field and Allen–Feldman sums in our DFT code (101 atoms): 1,093 s on 16 vCPUs (AMD EPYC)."]}